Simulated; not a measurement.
{"formula": "CuAl", "space_group": "C2/m", "property": "dilute substitutional solute", "of": {"solute": "Ru"}, "method": {"name": "r²SCAN supercell, relaxed in a fixed cell and corrected for its strain", "program": "dft", "known_error": "In pure non-magnetic metals, plain r²SCAN missed 22 measured heats of solution by 0.13 eV on average and up to 0.5, 32 changes of volume by 0.6 Å³ and up to 3.8, with transition metals' the worst, and 18 bindings with a vacancy by 0.07 eV and up to 0.2, and all three heats at saturation were 0.3 to 0.7 eV too high; no compound was checked."}, "notes": ["One atom of Ru took the place of one of Cu or Al in a supercell of 80 atoms that repeats every 10.6 Å, and the atoms were relaxed in the fixed cell. Each of six unlike sites was calculated.", "An element's sites are numbered in the order in which the structure lists them."], "values": {"replaces": "Cu", "site": ["Cu", "4i", 0.1088, 0, 0.4455], "heat_of_solution_from_its_element_eV": -1.35, "chemical_potential_of_the_replaced_atom_for_that_heat_from_its_element_eV": -0.32, "heat_of_solution_at_saturation_eV": 0.54, "change_of_volume_Å3_per_solute_atom": 3.4}, "structure": {"cell": {"a": 11.989, "b": 4.064, "c": 6.859, "beta": 124.98}, "sites": [["Cu", "2a", 0, 0, 0], ["Cu", "4i", 0.1088, 0, 0.4455], ["Cu", "4i", 0.2579, 0, 0.2753], ["Al", "2d", 0, 0.5, 0.5], ["Al", "4i", 0.1557, 0, 0.8499], ["Al", "4i", 0.3773, 0, 0.7591]], "relaxed_in": "r²SCAN", "starting_structure": "a measured one from the Crystallography Open Database"}, "ground_state": {"method": "r²SCAN", "program": "dft", "energy_above_hull_meV_per_atom": 0, "magnetic_order": "none"}, "notes_on_the_results": {"notes": ["Its heat of solution on Cu2 is −1.35 eV, counted from hcp Ru (space group P6_3/mmc), so dissolving it gives off heat. That is for the growth of the host that favours the solute most, with a chemical potential, counted from the element at 0 K, of −0.32 eV for Cu, in equilibrium with solid CuAl₂ from the Materials Project. The heat would be −1.26 eV on Cu3, −0.83 eV on Cu1, 0.18 eV on Al1, 0.55 eV on Al2 and 1.30 eV on Al3, in the growth that favours each. So those differences needn't be site preferences. The Ru prefers the site of Cu2 to that of Al1 by 1.62 eV where the host is grown poorest in Cu, and the site of Cu2 to that of Al1 by 1.42 eV where it is poorest in Al. At saturation the heat on Cu2 is 0.54 eV, with chemical potentials, counted from the elements at 0 K, of −1.79 eV for Ru and −0.22 eV for Cu, in equilibrium with solid Cu₉Al₄ from the Materials Project and solid RuAl₂ from the Materials Project. The higher the heat at saturation, the less dissolves.", "With the Ru on Cu2, relaxing moves the nearest atoms: 7 Al by between 0.09 Å inwards and 0.03 Å outwards; 4 Cu by 0.06 Å outwards on average. The Ru ends 0.10 Å off the site, and as nearest neighbours has 7 Al at 2.46 to 2.62 Å and 5 Cu at 2.67 to 2.95 Å. By the cell's stress and the host's bulk modulus, each atom of Ru would swell the crystal by 3.4 Å³, or 25% of a mean atom's volume. The Ru has next to no moment.", "On Cu3 the Ru would change the volume by +4.1 Å³, and has 7 Al at 2.38 to 2.63 Å and 4 Cu at 2.64 to 2.68 Å. On Cu1 it would change the volume by +4.1 Å³, and has 6 Al at 2.47 to 2.51 Å and 4 Cu at 2.62 Å. On Al1 it would change the volume by +1.7 Å³, and has 6 Cu at 2.50 to 2.67 Å and 6 Al at 2.60 to 2.64 Å. On Al2 it would change the volume by −1.5 Å³, and has 6 Cu at 2.58 to 2.77 Å and 5 Al at 2.62 to 2.68 Å.", "No site between the atoms was calculated. Each cell was relaxed again after the Ru had been pushed 0.3 Å off its place, so that no symmetry could hold it. That gained no more than 0.02 eV. A lower form may still have been missed. Zero-point motion and the entropy of vibrations are left out."]}, "run_times": {"this_property": ["Choice of a supercell: 3 s on 16 vCPUs (AMD EPYC).", "r²SCAN single point (10 atoms, 1,176 k-points): 2.4 min on 4 vCPUs (Intel Xeon 6975P-C).", "r²SCAN single point, 14 runs: from 34 s (10 atoms, 1,176 k-points) to 5.3 min (80 atoms, 147 k-points) on 16 vCPUs (AMD EPYC), summing to 36 min.", "r²SCAN relaxation in a fixed cell, 18 runs (80 atoms, 16 k-points): from 47 s (4 steps) to 2.0 min (5 steps) on 16 vCPUs (AMD EPYC), summing to 25 min.", "Together these used 17 vCPU-hours.", "Its runs, timed or not, include those on the perfect crystal, but not any shared ones behind its elements' energies and its competing phases."]}}